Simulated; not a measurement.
{"formula": "CaGa2SiO6", "space_group": "C2/c", "property": "lattice thermal conductivity", "of": {"temperature_K": 300}, "method": {"name": "harmonic phonons by finite displacements in r²SCAN", "program": "Our DFT code for the forces and phonopy 4.13 for the interpolation, with our own scripts for the force constants and sums", "known_error": "In our tests of r²SCAN, 11 of 136 crystals with a measured structure had an imaginary mode, and in 7 crystals whose lowest mode was at 20i to 73i cm⁻¹, VASP's lay within 9 cm⁻¹ of it."}, "notes": ["The remaining notes are on the crystal's structure and ground state.", "The gap in r²SCAN is typically 20 to 30% too narrow, by our tests."], "caution": "Some of these results are doubtful; see the notes after them.", "values": {"conductivity_W_per_m_K": null}, "structure": {"cell": {"a": 10.602, "b": 8.864, "c": 6.085, "beta": 117.8}, "sites": [["Ca", "4e", 0, 0.1877, 0.25], ["Ga", "8f", 0.1972, 0.4415, 0.1683], ["Si", "4e", 0, 0.8196, 0.25], ["O", "8f", 0.0968, 0.2723, 0.0009], ["O", "8f", 0.1048, 0.077, 0.6838], ["O", "8f", 0.1604, 0.4145, 0.4331]], "relaxed_in": "r²SCAN", "starting_structure": "a calculated one from the Alexandria database"}, "ground_state": {"method": "r²SCAN", "program": "our DFT code", "energy_above_hull_meV_per_atom": 73, "magnetic_order": "none"}, "notes_on_the_results": {"notes": ["No conductivity was calculated, since the Boltzmann equation needs every phonon to be real.", "There are imaginary modes at 1 of the 6 wavevectors that were calculated. The lowest calculated mode is 23i cm⁻¹ at Γ. It has 47% of its kinetic energy on O and 39% on Ca. Ca moves furthest. So the crystal would probably distort at 0 K, unless zero-point motion prevents it. Heat can make such a structure stable, which harmonic phonons can't show."]}, "run_times": {"this_property": ["Our DFT code, r²SCAN single point (20 atoms, 4×4×4 k-mesh): 20 s on 4 vCPUs (AMD EPYC).", "Our DFT code, r²SCAN single point, 141 runs: from 6 s (20 atoms, 4×4×4 k-mesh) to 28 s (40 atoms, 32 k-points) on 16 vCPUs (AMD EPYC), summing to 41 min.", "Our DFT code, r²SCAN DFPT permittivity and Born charges with their ground state (20 atoms, 36 k-points, further k-points of its own for the field's response): 12 s on 16 vCPUs (AMD EPYC).", "phonopy, phonon spectrum and thermal properties from given force constants (20 atoms): 7 s on 4 vCPUs (AMD EPYC).", "phonopy, phonon density of states from given force constants (20 atoms): 4 s on 4 vCPUs (AMD EPYC).", "Together these used 11 vCPU-hours."]}}